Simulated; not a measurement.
{"formula": "ZnO", "crystal": "ZnO", "space_group": "P6_3mc", "property": "how much a point defect lowers the lattice thermal conductivity", "of": {"defect": "Sc on Zn's site", "site": "2b (0.3333, 0.6667, -0.0003)", "charge": 1, "unpaired_electrons": 0, "guest's_distance_from_that_site_in_r²SCAN_Å": 0.05, "masses_amu": {"Sc": 45.0, "Zn": 65.4}, "1e20_per_cm3_as_percent_of_the_atoms": 0.12}, "series": ["Defects on Zn's site in ZnO, at a charge of +1, as scatterers of heat", "Sc on Zn's site in ZnO, at each charge, as a scatterer of heat", "Sc on Zn's site in different crystals, at a charge of +1, as a scatterer of heat"], "method": {"programs": "VASP 6.6.1 for the forces, phono3py 4.13 for three-phonon scattering and the Boltzmann equation, FourPhonon 1.3 for four-phonon scattering, and our own scripts for the sum over the three lowest branches, isotope scattering (by Tamura's formula), relaxations, force constants and T-matrix", "steps": ["The defect's spin and starting structure were taken from a separate search of ours in VASP, among several structures. By that search's energies in r²SCAN, set against HSE06's band edges, this is its stable charge for Fermi levels from 0 to 2.51 eV above the valence-band top, in a gap of 2.54 eV.", "It was relaxed in r²SCAN in supercells of 72 and 192 sites, and from r²SCAN's structure in HSE06 and in PBEsol in 72, each at that method's own lattice constants, in a uniform background charge. Since one k-point can distort a defect in the small supercell, r²SCAN relaxed it there with 3 symmetric ones, and the force that one alone then leaves was taken out of the other two methods' relaxations. Its distances and stretching constants are given for the large supercell in r²SCAN, and for the small one in the other two.", "In each of those, force constants were calculated for the guest and its first neighbours, and for any far-moved or spin-bearing atoms and their neighbours, by moves of ±0.02 Å, with symmetry used for equivalent atoms. In r²SCAN's small supercell that was done for the nearest 18 atoms, out to about the second neighbours, and every method takes the outer ones' part from there. HSE06 and PBEsol take the change from the small supercell to the large one from r²SCAN. Further out, to about 9 Å, the change in the force constants comes from the defect's strain and the pure crystal's third-order constants.", "Each phonon's rate of scattering is the T-matrix's, which holds to all orders for one defect in an endless crystal (after Mingo and others, 2010). It's averaged over the defect's orientations, multiplied by the concentration, and added to the phonon's other rates. A rate that is given for a frequency is a weighted mean over the phonons within about 12% of it, each scaled to it as the fourth power (or within about 20% and as the square, for the pure crystal's). So near a sharp resonance it can be far from the rate at that very frequency. Mass and bonds interfere, so their separate parts don't add up to the whole. A resonance here is a frequency at which one scattering channel's phase shift rises through an odd multiple of π/2, where that channel scatters as strongly as it can. It may be sharp or very broad, and is counted only if the shift goes on by at least 0.1π before it falls back. The shifts are found with the crystal's spectrum smoothed over about 0.2% of its highest frequency, so a resonance that needs a sharper feature of that spectrum, such as a flat band's edge, isn't counted. In 200 tests on coarser grids of frequencies and wavevectors, 96% gave the same result within 3%. In the others the lowest resonance moved by up to 60%, or was found on only one grid.", "The pure crystal was relaxed in each method, at 0 K and with no thermal expansion. HSE06's was relaxed in r²SCAN with the hybrid's change in the forces and stress added, as found in a supercell of 72 atoms.", "Its harmonic force constants come from moving each atom by ±0.02 Å, in r²SCAN in a supercell of 192 atoms. HSE06's and PBEsol's are those, plus the method's own difference from r²SCAN in 72 atoms. Each supercell has one k-point, away from Γ, and a cutoff of 420 eV. The dipoles' long-range part has VASP's Born charges in PBEsol, and the electronic permittivity in r²SCAN from our DFT code. It's multiplied by 1.09 in HSE06 and 0.88 in PBEsol, as fitted to their distant force constants.", "Its third- and fourth-order constants were fitted to the forces in small, randomly shaken supercells, in r²SCAN and in PBEsol. HSE06 has no fit of its own. It takes r²SCAN's, with the third order multiplied by 0.94, the ratio of the two methods' cubic forces in one shaken supercell.", "The conductivity is the lattice's alone, with three-phonon, four-phonon and natural isotope scattering, and is a mean over directions unless one is named. Relaxation times were summed over a mesh of 10,625 wavevectors, except in the three lowest branches, which our own script summed over 6,000 distinct ones that crowd towards Γ. There the three- and four-phonon rates are interpolated, with the three-phonon ones near Γ calculated on meshes two and four times as fine. For longer waves than were calculated, both are taken to fall as the square of the frequency. What the full solution of the Boltzmann equation adds to the relaxation times' result was taken from a mesh of 2,025 wavevectors, and the tunnelling between branches was added."], "known_error": "This method missed our pass mark against measurements at 300 K. For 11 impurities that give few free carriers, r²SCAN's added thermal resistivity is typically off by a factor of 1.6, either way, where the mark was 1.5. The worst three are off by 2.5 to 3, and the conductivity itself typically by 22%. Of 21 pairs of their samples that differ clearly, 15 are in the right order. A twelfth impurity gave no result. No oxide is in that check. It's much worse for dopants that give free carriers. For five in Si, 3C-SiC and GaN, the measured added resistivity is typically four times r²SCAN's, and can be far more, probably because the carriers' own scattering is left out. So these values aren't those of a crystal with that many free carriers. The change in the force constants is cut off beyond the nearest atoms, in every method alike. Against r²SCAN's own forces for a frozen sound wave, on ten dopants, that put the bonds' part of the scattering off by about 10% in the middle of the acoustic band, and by a typical factor of 1.5 (2.7 at worst) at the lowest frequencies tested, either way. Against published calculations of 12 defects, r²SCAN's added resistivity is within 40% for nine. For three shallow dopants it's about two to four times smaller than theirs, which we haven't explained."}, "results": {"r²SCAN": {"mean_conductivity_at_300_K_without_free_carriers_W_per_m_K": {"pure": 45.6, "1e17 per cm³": 45.6, "1e18 per cm³": 45.5, "1e19 per cm³": 44.6, "1e20 per cm³": 38.6, "1e21 per cm³": 21.9}, "defects_per_cm3_that_lower_it_by": {"a tenth": 5.6e+19, "half": 9e+20}, "with_1e20_defects_per_cm3": {"fall_at_300_K_percent": 15, "added_thermal_resistivity_at_300_K_m_K_per_kW": 4.0, "conductivity_at_300_K_with_part_of_the_scattering_W_per_m_K": {"the change of mass alone": 44.2, "the change of the bonds alone": 38.9}, "other_conductivities_W_per_m_K": {"across c, at 300 K": {"pure": 44.1, "with_defects": 38.6}, "along c, at 300 K": {"pure": 48.6, "with_defects": 38.6}, "at 200 K": {"pure": 77.9, "with_defects": 60.4}, "at 400 K": {"pure": 31.5, "with_defects": 27.9}, "at 600 K": {"pure": 18.9, "with_defects": 17.5}, "with boundaries that limit free paths to 20 nm, at 300 K": {"pure": 11.0, "with_defects": 10.2}, "with boundaries that limit free paths to 100 nm, at 300 K": {"pure": 22.2, "with_defects": 19.6}, "with boundaries that limit free paths to 1000 nm, at 300 K": {"pure": 36.3, "with_defects": 30.8}}, "below_which_half_of_the_heat_is_carried_by_relaxation_times_at_300_K": {"frequency_THz": {"pure": 2.4}, "free_path_nm": {"pure": 98}}, "mean_scattering_rates_of_phonons_at_300_K_per_ns": {"1.5 THz": {"by_the_defects": 2.1, "by_their_mass_alone": 0.088, "by_their_bonds_alone": 2.3, "in_the_pure_crystal": 14}, "2 THz": {"by_the_defects": 6.2, "by_their_mass_alone": 0.3, "by_their_bonds_alone": 8.3, "in_the_pure_crystal": 22}, "3 THz": {"by_the_defects": 18, "by_their_mass_alone": 3.6, "by_their_bonds_alone": 17, "in_the_pure_crystal": 72}, "4 THz": {"by_the_defects": 15, "by_their_mass_alone": 8.3, "by_their_bonds_alone": 10, "in_the_pure_crystal": 120}}}, "lowest_resonance": {"frequency_THz": 2.7}, "the_guest's_neighbours": [{"to": "3 O", "distance_Å": 1.99, "stretching_constant_eV_per_Å2": 10.7}, {"to": "1 O", "distance_Å": 2.01, "stretching_constant_eV_per_Å2": 9.8}], "Zn's_neighbours_in_the_pure_crystal": [{"to": "3 O", "distance_Å": 1.97, "stretching_constant_eV_per_Å2": 6.0}, {"to": "1 O", "distance_Å": 1.98, "stretching_constant_eV_per_Å2": 5.6}], "principal_stiffnesses_against_moving_that_atom_alone_eV_per_Å2": {"Sc": [18.0, 21.4, 21.4], "Zn in the pure crystal": [10.8, 11.5, 11.5]}}, "HSE06": {"mean_conductivity_at_300_K_without_free_carriers_W_per_m_K": {"pure": 51.5, "1e17 per cm³": 51.5, "1e18 per cm³": 51.5, "1e19 per cm³": 50.6, "1e20 per cm³": 44.7, "1e21 per cm³": 26.7}, "defects_per_cm3_that_lower_it_by": {"a tenth": 7e+19, "half": "over 1e21"}, "with_1e20_defects_per_cm3": {"fall_at_300_K_percent": 13, "added_thermal_resistivity_at_300_K_m_K_per_kW": 3.0, "conductivity_at_300_K_with_part_of_the_scattering_W_per_m_K": {"the change of mass alone": 50.0, "the change of the bonds alone": 45.0}, "other_conductivities_W_per_m_K": {"across c, at 300 K": {"pure": 50.4, "with_defects": 45.0}, "along c, at 300 K": {"pure": 53.7, "with_defects": 44.1}, "at 200 K": {"pure": 88.8, "with_defects": 71.5}, "at 400 K": {"pure": 35.4, "with_defects": 32.0}, "at 600 K": {"pure": 21.1, "with_defects": 19.8}, "with boundaries that limit free paths to 20 nm, at 300 K": {"pure": 11.0, "with_defects": 10.2}, "with boundaries that limit free paths to 100 nm, at 300 K": {"pure": 22.6, "with_defects": 20.2}, "with boundaries that limit free paths to 1000 nm, at 300 K": {"pure": 39.1, "with_defects": 33.9}}, "below_which_half_of_the_heat_is_carried_by_relaxation_times_at_300_K": {"frequency_THz": {"pure": 2.3}, "free_path_nm": {"pure": 140}}, "mean_scattering_rates_of_phonons_at_300_K_per_ns": {"1.5 THz": {"by_the_defects": 1.2, "by_their_mass_alone": 0.077, "by_their_bonds_alone": 1.2, "in_the_pure_crystal": 11}, "2 THz": {"by_the_defects": 3.2, "by_their_mass_alone": 0.26, "by_their_bonds_alone": 3.8, "in_the_pure_crystal": 18}, "3 THz": {"by_the_defects": 19, "by_their_mass_alone": 2.6, "by_their_bonds_alone": 19, "in_the_pure_crystal": 66}, "4 THz": {"by_the_defects": 14, "by_their_mass_alone": 7.6, "by_their_bonds_alone": 10, "in_the_pure_crystal": 130}}}, "lowest_resonance": "none up to 5.7 THz, below which over 90% of the pure crystal's heat is carried", "the_guest's_neighbours": [{"to": "3 O", "distance_Å": 1.99, "stretching_constant_eV_per_Å2": 10.6}, {"to": "1 O", "distance_Å": 2.0, "stretching_constant_eV_per_Å2": 9.7}], "Zn's_neighbours_in_the_pure_crystal": [{"to": "3 O", "distance_Å": 1.98, "stretching_constant_eV_per_Å2": 5.6}, {"to": "1 O", "distance_Å": 1.99, "stretching_constant_eV_per_Å2": 5.2}], "principal_stiffnesses_against_moving_that_atom_alone_eV_per_Å2": {"Sc": [18.3, 21.7, 21.7], "Zn in the pure crystal": [10.6, 11.4, 11.4]}}, "PBEsol": {"mean_conductivity_at_300_K_without_free_carriers_W_per_m_K": {"pure": 44.0, "1e17 per cm³": 43.9, "1e18 per cm³": 43.9, "1e19 per cm³": 43.2, "1e20 per cm³": 38.2, "1e21 per cm³": 22.6}, "defects_per_cm3_that_lower_it_by": {"a tenth": 7e+19, "half": "over 1e21"}, "with_1e20_defects_per_cm3": {"fall_at_300_K_percent": 13, "added_thermal_resistivity_at_300_K_m_K_per_kW": 3.5, "conductivity_at_300_K_with_part_of_the_scattering_W_per_m_K": {"the change of mass alone": 42.6, "the change of the bonds alone": 38.6}, "other_conductivities_W_per_m_K": {"across c, at 300 K": {"pure": 42.8, "with_defects": 38.1}, "along c, at 300 K": {"pure": 46.3, "with_defects": 38.2}, "at 200 K": {"pure": 75.2, "with_defects": 60.5}, "at 400 K": {"pure": 30.4, "with_defects": 27.4}, "at 600 K": {"pure": 17.9, "with_defects": 16.8}, "with boundaries that limit free paths to 20 nm, at 300 K": {"pure": 10.4, "with_defects": 9.62}, "with boundaries that limit free paths to 100 nm, at 300 K": {"pure": 20.8, "with_defects": 18.6}, "with boundaries that limit free paths to 1000 nm, at 300 K": {"pure": 34.5, "with_defects": 29.9}}, "below_which_half_of_the_heat_is_carried_by_relaxation_times_at_300_K": {"frequency_THz": {"pure": 2.2}, "free_path_nm": {"pure": 110}}, "mean_scattering_rates_of_phonons_at_300_K_per_ns": {"1.5 THz": {"by_the_defects": 1.3, "by_their_mass_alone": 0.093, "by_their_bonds_alone": 1.4, "in_the_pure_crystal": 13}, "2 THz": {"by_the_defects": 4.1, "by_their_mass_alone": 0.32, "by_their_bonds_alone": 5.0, "in_the_pure_crystal": 22}, "3 THz": {"by_the_defects": 16, "by_their_mass_alone": 4.0, "by_their_bonds_alone": 15, "in_the_pure_crystal": 77}, "4 THz": {"by_the_defects": 17, "by_their_mass_alone": 9.2, "by_their_bonds_alone": 10, "in_the_pure_crystal": 120}}}, "lowest_resonance": {"frequency_THz": 2.7}, "the_guest's_neighbours": [{"to": "3 O", "distance_Å": 1.99, "stretching_constant_eV_per_Å2": 10.3}, {"to": "1 O", "distance_Å": 2.0, "stretching_constant_eV_per_Å2": 9.7}], "Zn's_neighbours_in_the_pure_crystal": [{"to": "4 O", "distance_Å": 1.97, "stretching_constant_eV_per_Å2": 5.6}], "principal_stiffnesses_against_moving_that_atom_alone_eV_per_Å2": {"Sc": [17.4, 20.4, 20.4], "Zn in the pure crystal": [10.4, 10.9, 10.9]}}}, "agreement": "At 300 K, 1e20 of these defects per cm³ lower the mean conductivity by 15% in r²SCAN, 13% in HSE06 and 13% in PBEsol. So the methods roughly agree on the added resistivity, whose largest value is 1.34 times the smallest. Beside that of the Zn that it replaces, the guest's mean stiffness is 79% higher in r²SCAN, 84% higher in HSE06 and 81% higher in PBEsol. In every method the change of the bonds alone scatters more than that of mass. The lowest resonance is at 2.7 THz in r²SCAN and 2.7 THz in PBEsol, but HSE06 has none in the range that was searched.", "structure": {"host": {"cell_in_Å": {"r²SCAN": {"a": 3.241, "c": 5.22}, "HSE06": {"a": 3.255, "c": 5.244}, "PBEsol": {"a": 3.236, "c": 5.225}}, "sites_in_r²SCAN": [["Zn", "2b", 0.3333, 0.6667, -0.0003], ["O", "2b", 0.3333, 0.6667, 0.3793]], "starting_structure": "a measured one from the Crystallography Open Database"}, "the_guest's_place_in_r²SCAN_as_fractions_of_the_cell": [0.333, 0.667, 0.99], "nearby_atoms_in_r²SCAN_in_Å_from_the_guest_with_x_along_a_and_y_in_the_plane_of_a_and_b": [["Sc", 0.0, 0.0, 0.0], ["O", 1.65, -0.95, -0.59], ["O", 0.0, 1.9, -0.59], ["O", -1.65, -0.95, -0.59], ["O", 0.0, 0.0, 2.0], ["O", 0.0, 0.0, -3.1], ["Zn", 1.66, -0.96, -2.62], ["Zn", 0.0, 1.92, -2.62], ["Zn", -1.66, -0.96, -2.62], ["Zn", 1.65, -0.95, 2.7], ["Zn", -1.65, 2.85, 0.05], ["Zn", 0.0, 1.9, 2.7], ["Zn", 1.65, -2.86, 0.05], ["Zn", 3.3, 0.01, 0.06], ["Zn", 1.65, 2.85, 0.05], ["Zn", -3.3, 0.01, 0.05], ["Zn", -1.65, -0.95, 2.7], ["Zn", -1.64, -2.86, 0.05]]}, "notes": {"on all the methods": ["These values are for this defect alone, spread at random, with no clusters or precipitates. The higher concentrations may be far more than the crystal can dissolve.", "A charged defect comes with free carriers or with other defects that balance its charge, and their own scattering is left out, as is any heat that carriers conduct. For a shallow dopant, the free carriers can scatter more than the dopant does.", "The charge's pull on the ions is included only within the supercell. In 16 tests in r²SCAN, carrying it on to 11 Å by Coulomb's law typically raised the added resistivity by about 10% (from −4 to +21%), so it's probably a little low here, unless other charges screen that pull. The rates at the lowest frequencies typically rose by half, and at most nearly threefold, while some others fell. In 56 more tests it moved the lowest resonance by over 10% in about a tenth, and at most by a factor of two.", "Spin–orbit coupling is left out.", "In r²SCAN, the added resistivity at 1e20 per cm³ changes by 3.1% without the finest mesh of wavevectors, by relaxation times, and by 3.3% if the second neighbours' own force constants come from the strain alone.", "The pure crystal's own force constants and scattering rates were calculated once beforehand, in 715 core-hours, which the runs below leave out.", "VASP prints its BRMIX warning once in a charged cell's first, rough run, since that starts from neutral atoms' density. That one is harmless."]}, "run_times": ["r²SCAN relaxation in VASP, 3 runs (72 to 192 atoms): 780 to 4,463 s each on 32 vCPUs (AMD EPYC, Intel Xeon).", "r²SCAN relaxation in VASP (72 atoms): 127 s on 16 vCPUs (Intel Xeon).", "r²SCAN force constants in VASP, 2 runs (72 atoms): 2,260 to 4,010 s each on 16 vCPUs (AMD EPYC).", "the change in the force constants, and the supercell's stability, 8 runs: 1 to 2 s each on 4 vCPUs (AMD EPYC, Intel Xeon).", "r²SCAN force constants in VASP, 3 runs (192 atoms): 3,346 to 4,490 s each on 32 vCPUs (AMD EPYC).", "the T-matrix, and the Boltzmann equation in phono3py, 3 runs: 194 to 318 s each on 16 vCPUs (AMD EPYC, Intel Xeon).", "the scattering's phase shifts, for any resonances, 3 runs: 67 to 70 s each on 16 vCPUs (AMD EPYC, Intel Xeon).", "HSE06 relaxation in VASP (72 atoms): 1,472 s on 32 vCPUs (Intel Xeon).", "HSE06 force constants in VASP, 3 runs (72 atoms): 1,307 to 2,294 s each on 32 vCPUs (AMD EPYC, Intel Xeon).", "PBEsol relaxation in VASP (72 atoms): 349 s on 16 vCPUs (AMD EPYC).", "PBEsol force constants in VASP (72 atoms): 1,004 s on 16 vCPUs (AMD EPYC)."]}